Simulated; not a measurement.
{"case": "Sc in place of Al or Ga at the interface of AlN on GaN(0001)", "method": "The results below are calculated by density functional theory, and not measured. Each follows the name of its functional. The learned potential PET-MAD relaxed 64 starting structures. From its lowest and displacements of the best, r²SCAN in our DFT code (PAW, 500 eV, Gaussian smearing of 0.1 eV) relaxed 17 to 0.02 eV/Å on a shifted 4×4 k-mesh, and gave the listed sites' values on 10×10. The cell keeps the clean superlattice's size. HSE06, also in our DFT code, ran on the whole cell at r²SCAN's structures. Its value is its difference from r²SCAN on 4×4, added to r²SCAN's. Taking that on 3×3 instead moves the energies and shifts that are given by up to 0.01 eV. Band edges are the bulk crystal's in the same functional, placed in the cell by the potential at its atoms. For the lower density, only each region's lowest site, and any undistorted rival of a distorted one, were relaxed again by r²SCAN in a wider cell, with spin where they had it and values on 4×4. The meshes leave a change of under about 0.03 eV between the densities unresolved. A site has spin only where a moment is given. Nothing has spin–orbit coupling.", "check_against_measurements": "Eight partition energies, of B, P and As between Si or Ge and SiGe and of Be and Zn at junctions on GaAs and InP, were compared with values worked out from measured concentrations, after scaling to the measured alloy where that differed. r²SCAN had the preferred side right in all eight and missed them by 0.05 eV (root mean square), and HSE06 by 0.07 eV, against 0.12 eV for guessing no preference. Arsenic was tested only against Ge, and the values on Si are means over two ordered alloys, of which that with 25% Ge gave P no preference. No measurement tested the segregation energies to the interface itself, the shifts, the offsets, any interstitial, any other dopant or host, or any other sort of junction.", "numerical_checks": "In 13 cases at such junctions, r²SCAN single points in VASP came within 0.02 eV of our DFT code's for one segregation energy each and any shift, and a finer k-mesh moved those by up to 0.02 eV. A longer search found no lower site for that energy. In eight more, with Li, Na, Cu, Br, Tl, Pb, Sc and Cd, r²SCAN in VASP came within 0.03 eV.", "limits": "This is one ordered interface at 0 K, with one dopant atom in each cell. It has no steps, dislocations, vacancies, clusters or second phases, which can dominate a real sample, and nothing tests whether so much of the dopant would dissolve.", "interface": "Calculated figures here are r²SCAN's, unless another method is named. The cell is a coherent (0001) superlattice of 23 Å of GaN and 22 Å of AlN, in the wurtzite structure, at r²SCAN's lattice constant of GaN (a = 3.183 Å). The AlN is stretched by 2.4% in the plane. The two interfaces have opposite polarisation charges, and the doped one, in the cell's middle, has the AlN on the Ga-polar face. In the clean cell no carriers screen those charges, so an electron's energy changes by −0.52 eV/nm upwards through the GaN and by +0.58 through the AlN. These fields depend on the layers' thicknesses, and a dopant's carriers can screen them. The atoms and the period were relaxed in r²SCAN from the ideal lattice's sites. No intermixed or stepped interface was tried, and there are no dislocations.", "definitions": "The segregation energy is that of the cell with Sc on the lowest site found at the interface, less that with it on the lowest found in one side's interior, both in place of Al or Ga. It is negative where the dopant prefers the interface, which reaches from about 3.8 Å under the boundary to 2.5 Å over it. The boundary is the height at which GaN, below, meets AlN. The energies in sites count from that lowest site at the interface. Every cell is neutral and has one dopant, so in an interior too the dopants form a sheet. Its carriers can pass to the other side, 1 to 2 nm away, so that reference isn't a bulk crystal's at a set Fermi level. The shift is the rise that the dopant gives to the bands of AlN against those of GaN, from the electrostatic potential at each side's deep atoms, followed along its slope to the boundary. Only one of the cell's two interfaces is doped. An offset is the edge of AlN less that of GaN. Sites that replace different atoms are compared at the chemical potentials that the crystals GaN and AlN set. It wasn't tried in place of N or as an interstitial, where it may lie lower.", "warnings": ["Some of these results are doubtful; see the notes after them."], "dopant_density_in_1e14_per_cm2": 2.85, "segregation_energy_eV": {"from the interior of GaN": {"r2SCAN": -0.09, "HSE06": -0.09}, "from the interior of AlN": {"r2SCAN": 0.05, "HSE06": 0.04}}, "band_offset_shift_eV": {"r2SCAN": -0.02, "HSE06": -0.03}, "lowest_site_at_the_interface": {"relaxed_in": "r2SCAN", "place": "the second atomic layer of AlN", "sort": "in place of Al", "height_over_the_boundary_A": 1.5, "neighbours": "4 N at 2.04 to 2.08 Å", "replaces_atom": 77}, "partition_energy_eV": {"inside AlN less inside GaN": {"r2SCAN": -0.14, "HSE06": -0.14}}, "band_offsets_eV": {"r2SCAN": {"clean": {"valence": -0.5, "conduction": 1.51}, "doped": {"valence": -0.52, "conduction": 1.49}}, "HSE06": {"clean": {"valence": -0.48, "conduction": 1.39}, "doped": {"valence": -0.51, "conduction": 1.36}}}, "at_a_lower_density_in_r2SCAN": {"dopant_density_in_1e14_per_cm2": 0.71, "segregation_energy_eV": {"from the interior of GaN": -0.21, "from the interior of AlN": 0.03}, "band_offset_shift_eV": 0.01, "neighbours_at_the_interface": "4 N at 2.07 to 2.08 Å"}, "sites": [{"relaxed_in": "r2SCAN", "place": "the interior of GaN", "sort": "in place of Ga", "height_over_the_boundary_A": -11.3, "neighbours": "4 N at 2.03 to 2.08 Å", "replaces_atom": 37, "counts_as_the_interface": false, "energy_eV": {"r2SCAN": 0.09, "HSE06": 0.09}}, {"relaxed_in": "r2SCAN", "place": "the fifth atomic layer of GaN", "sort": "in place of Ga", "height_over_the_boundary_A": -6.2, "neighbours": "4 N at 2.03 to 2.08 Å", "replaces_atom": 53, "counts_as_the_interface": false, "energy_eV": {"r2SCAN": 0.09}}, {"relaxed_in": "r2SCAN", "place": "the third atomic layer of GaN", "sort": "in place of Ga", "height_over_the_boundary_A": -3.6, "neighbours": "4 N at 2.03 to 2.09 Å", "replaces_atom": 61, "counts_as_the_interface": true, "energy_eV": {"r2SCAN": 0.08, "HSE06": 0.09}, "band_offset_shift_eV": {"r2SCAN": 0.01, "HSE06": 0.0}}, {"relaxed_in": "r2SCAN", "place": "the first atomic layer of GaN", "sort": "in place of Ga", "height_over_the_boundary_A": -1.0, "neighbours": "4 N at 2.03 to 2.09 Å", "replaces_atom": 69, "counts_as_the_interface": true, "energy_eV": {"r2SCAN": 0.1}, "band_offset_shift_eV": {"r2SCAN": 0.01}}, {"relaxed_in": "r2SCAN", "place": "the second atomic layer of AlN", "sort": "in place of Al", "height_over_the_boundary_A": 1.5, "neighbours": "4 N at 2.04 to 2.08 Å", "replaces_atom": 77, "counts_as_the_interface": true, "energy_eV": {"r2SCAN": 0.0, "HSE06": 0.0}, "band_offset_shift_eV": {"r2SCAN": -0.02, "HSE06": -0.03}}, {"relaxed_in": "r2SCAN", "place": "the interior of AlN", "sort": "in place of Al", "height_over_the_boundary_A": 11.3, "neighbours": "4 N at 2.04 to 2.07 Å", "replaces_atom": 109, "counts_as_the_interface": false, "energy_eV": {"r2SCAN": -0.05, "HSE06": -0.04}}], "change_in_an_electrons_potential_energy": {"about": "In r²SCAN, with the dopant on that lowest site: the median over the other atoms in slices of 4 Å, against the deep atoms of GaN.", "height_over_the_boundary_A": [-22, -18, -14, -10, -6, -2, 2, 5, 10, 14, 18, 21], "eV": [0.0, 0.0, 0.0, 0.0, 0.0, 0.02, 0.12, -0.02, -0.01, -0.01, 0.0, 0.0]}, "structures": {"about": "Cartesian positions in Å, both relaxed in r²SCAN. The doped one has the lowest site at the interface, and began from PET-MAD's relaxed structure. Atoms count from 1.", "cell": [[6.3656, 0.0, 0.0], [-3.1828, 5.5127, 0.0], [0.0, 0.0, 45.472]], "boundary_z": 23.05, "clean": ["N 0.000 1.838 0.713", "N -1.592 4.595 0.713", "N 3.182 1.838 0.712", "N 1.591 4.595 0.713", "Ga 1.591 0.920 1.349", "Ga -0.001 3.676 1.349", "Ga 4.774 0.920 1.349", "Ga 3.182 3.676 1.349", "N 1.591 0.919 3.311", "N -0.001 3.676 3.312", "N 4.774 0.919 3.312", "N 3.182 3.676 3.312", "Ga -0.001 1.838 3.937", "Ga -1.592 4.595 3.937", "Ga 3.182 1.838 3.937", "Ga 1.591 4.594 3.937", "N -0.001 1.838 5.900", "N -1.592 4.594 5.900", "N 3.182 1.838 5.900", "N 1.591 4.594 5.900", "Ga 1.591 0.919 6.526", "Ga -0.001 3.676 6.526", "Ga 4.774 0.919 6.526", "Ga 3.182 3.676 6.526", "N 1.591 0.919 8.490", "N -0.001 3.676 8.490", "N 4.774 0.919 8.490", "N 3.182 3.676 8.490", "Ga -0.001 1.838 9.115", "Ga -1.592 4.594 9.115", "Ga 3.182 1.838 9.115", "Ga 1.591 4.594 9.115", "N -0.001 1.838 11.079", "N -1.592 4.594 11.079", "N 3.182 1.838 11.079", "N 1.591 4.594 11.079", "Ga 1.591 0.919 11.705", "Ga -0.001 3.676 11.705", "Ga 4.773 0.919 11.705", "Ga 3.182 3.676 11.705", "N 1.590 0.919 13.668", "N -0.001 3.676 13.668", "N 4.773 0.919 13.668", "N 3.182 3.676 13.668", "Ga -0.001 1.838 14.294", "Ga -1.593 4.594 14.294", "Ga 3.182 1.838 14.294", "Ga 1.590 4.594 14.294", "N -0.001 1.838 16.258", "N -1.593 4.594 16.258", "N 3.182 1.838 16.258", "N 1.590 4.594 16.258", "Ga 1.590 0.919 16.884", "Ga -0.001 3.675 16.884", "Ga 4.773 0.919 16.884", "Ga 3.181 3.675 16.884", "N 1.590 0.919 18.848", "N -0.001 3.675 18.848", "N 4.773 0.919 18.848", "N 3.181 3.675 18.848", "Ga -0.001 1.838 19.473", "Ga -1.593 4.594 19.473", "Ga 3.181 1.837 19.473", "Ga 1.590 4.594 19.473", "N -0.001 1.837 21.437", "N -1.593 4.594 21.437", "N 3.181 1.837 21.437", "N 1.590 4.594 21.437", "Ga 1.590 0.919 22.066", "Ga -0.001 3.675 22.065", "Ga 4.773 0.918 22.066", "Ga 3.181 3.675 22.066", "N 1.590 0.918 24.035", "N -0.002 3.675 24.034", "N 4.773 0.918 24.034", "N 3.181 3.675 24.034", "Al -0.002 1.837 24.591", "Al -1.593 4.594 24.591", "Al 3.181 1.837 24.591", "Al 1.590 4.594 24.591", "N -0.001 1.837 26.488", "N -1.593 4.593 26.489", "N 3.181 1.837 26.489", "N 1.590 4.593 26.488", "Al 1.590 0.918 27.055", "Al -0.001 3.675 27.055", "Al 4.773 0.918 27.055", "Al 3.182 3.675 27.055", "N 1.590 0.918 28.951", "N -0.001 3.675 28.951", "N 4.773 0.918 28.951", "N 3.182 3.675 28.951", "Al -0.001 1.837 29.517", "Al -1.592 4.594 29.517", "Al 3.182 1.837 29.517", "Al 1.590 4.594 29.517", "N -0.001 1.837 31.413", "N -1.592 4.594 31.413", "N 3.182 1.837 31.413", "N 1.590 4.594 31.413", "Al 1.591 0.919 31.979", "Al -0.001 3.675 31.979", "Al 4.773 0.919 31.979", "Al 3.182 3.675 31.978", "N 1.591 0.919 33.874", "N -0.001 3.675 33.874", "N 4.774 0.919 33.874", "N 3.182 3.675 33.874", "Al -0.001 1.838 34.440", "Al -1.592 4.594 34.440", "Al 3.182 1.838 34.440", "Al 1.591 4.594 34.440", "N -0.001 1.838 36.336", "N -1.592 4.594 36.336", "N 3.182 1.838 36.336", "N 1.591 4.594 36.336", "Al 1.591 0.919 36.902", "Al -0.001 3.676 36.902", "Al 4.774 0.919 36.902", "Al 3.182 3.676 36.902", "N 1.591 0.920 38.798", "N -0.001 3.676 38.798", "N 4.774 0.919 38.798", "N 3.182 3.676 38.798", "Al -0.001 1.838 39.364", "Al -1.592 4.595 39.364", "Al 3.182 1.838 39.364", "Al 1.591 4.595 39.364", "N -0.001 1.838 41.260", "N -1.592 4.595 41.260", "N 3.182 1.838 41.260", "N 1.591 4.595 41.260", "Al 1.591 0.919 41.826", "Al -0.001 3.676 41.826", "Al 4.774 0.919 41.826", "Al 3.182 3.676 41.826", "N 1.591 0.920 43.722", "N -0.001 3.676 43.722", "N 4.774 0.920 43.722", "N 3.182 3.676 43.722", "Al 0.000 1.838 44.286", "Al -1.592 4.595 44.286", "Al 3.182 1.838 44.286", "Al 1.591 4.595 44.287"], "doped": ["N -0.026 1.845 0.690", "N -1.617 4.601 0.690", "N 3.157 1.845 0.690", "N 1.566 4.601 0.690", "Ga 1.566 0.926 1.323", "Ga -0.026 3.682 1.323", "Ga 4.748 0.926 1.323", "Ga 3.157 3.682 1.323", "N 1.565 0.926 3.285", "N -0.026 3.682 3.285", "N 4.748 0.926 3.285", "N 3.156 3.682 3.285", "Ga -0.027 1.844 3.907", "Ga -1.618 4.601 3.907", "Ga 3.156 1.844 3.907", "Ga 1.565 4.601 3.907", "N -0.027 1.844 5.870", "N -1.618 4.601 5.870", "N 3.156 1.844 5.870", "N 1.564 4.601 5.870", "Ga 1.564 0.925 6.493", "Ga -0.027 3.682 6.493", "Ga 4.747 0.925 6.493", "Ga 3.156 3.682 6.493", "N 1.564 0.925 8.455", "N -0.027 3.682 8.455", "N 4.747 0.925 8.455", "N 3.156 3.681 8.455", "Ga -0.027 1.844 9.078", "Ga -1.618 4.600 9.078", "Ga 3.156 1.844 9.078", "Ga 1.565 4.600 9.078", "N -0.027 1.844 11.040", "N -1.618 4.600 11.040", "N 3.156 1.844 11.040", "N 1.565 4.600 11.040", "Ga 1.565 0.925 11.662", "Ga -0.026 3.681 11.663", "Ga 4.748 0.925 11.662", "Ga 3.156 3.681 11.664", "N 1.566 0.925 13.624", "N -0.026 3.681 13.625", "N 4.748 0.925 13.624", "N 3.157 3.681 13.627", "Ga -0.026 1.843 14.247", "Ga -1.616 4.600 14.248", "Ga 3.157 1.842 14.248", "Ga 1.565 4.600 14.248", "N -0.024 1.843 16.209", "N -1.614 4.601 16.211", "N 3.158 1.841 16.211", "N 1.565 4.601 16.211", "Ga 1.565 0.926 16.835", "Ga -0.024 3.679 16.835", "Ga 4.752 0.926 16.835", "Ga 3.158 3.681 16.826", "N 1.565 0.926 18.800", "N -0.023 3.677 18.799", "N 4.755 0.926 18.799", "N 3.160 3.681 18.783", "Ga -0.023 1.843 19.439", "Ga -1.618 4.597 19.411", "Ga 3.160 1.848 19.411", "Ga 1.573 4.597 19.411", "N -0.022 1.843 21.423", "N -1.621 4.595 21.366", "N 3.161 1.853 21.366", "N 1.578 4.595 21.366", "Ga 1.594 0.911 22.000", "Ga -0.021 3.708 22.000", "Ga 4.729 0.911 22.000", "Ga 3.161 3.681 22.023", "N 1.673 0.865 23.948", "N -0.020 3.799 23.948", "N 4.652 0.866 23.947", "N 3.163 3.681 24.004", "Sc -0.020 1.843 24.513", "Al -1.599 4.607 24.560", "Al 3.163 1.828 24.560", "Al 1.558 4.607 24.560", "N -0.020 1.843 26.589", "N -1.610 4.600 26.471", "N 3.163 1.841 26.471", "N 1.570 4.600 26.471", "Al 1.581 0.919 27.074", "Al -0.020 3.691 27.074", "Al 4.745 0.919 27.074", "Al 3.163 3.681 27.042", "N 1.581 0.919 28.965", "N -0.020 3.692 28.965", "N 4.744 0.919 28.965", "N 3.163 3.681 28.945", "Al -0.020 1.843 29.503", "Al -1.612 4.599 29.528", "Al 3.163 1.845 29.528", "Al 1.573 4.599 29.528", "N -0.020 1.843 31.405", "N -1.614 4.599 31.419", "N 3.162 1.846 31.419", "N 1.574 4.599 31.419", "Al 1.569 0.926 31.977", "Al -0.020 3.679 31.977", "Al 4.756 0.926 31.977", "Al 3.163 3.681 31.986", "N 1.570 0.926 33.872", "N -0.021 3.681 33.872", "N 4.754 0.926 33.872", "N 3.162 3.682 33.877", "Al -0.021 1.844 34.437", "Al -1.612 4.601 34.437", "Al 3.162 1.843 34.437", "Al 1.570 4.601 34.437", "N -0.022 1.844 36.331", "N -1.613 4.601 36.331", "N 3.161 1.844 36.331", "N 1.569 4.601 36.331", "Al 1.570 0.925 36.895", "Al -0.022 3.682 36.895", "Al 4.752 0.925 36.895", "Al 3.161 3.682 36.894", "N 1.569 0.926 38.788", "N -0.023 3.682 38.788", "N 4.752 0.926 38.788", "N 3.160 3.682 38.788", "Al -0.023 1.845 39.352", "Al -1.614 4.601 39.352", "Al 3.160 1.845 39.352", "Al 1.569 4.601 39.352", "N -0.024 1.845 41.246", "N -1.615 4.601 41.246", "N 3.159 1.845 41.246", "N 1.568 4.601 41.246", "Al 1.568 0.926 41.809", "Al -0.024 3.682 41.809", "Al 4.750 0.926 41.809", "Al 3.159 3.682 41.810", "N 1.567 0.926 43.703", "N -0.025 3.682 43.704", "N 4.750 0.926 43.703", "N 3.158 3.682 43.704", "Al -0.025 1.845 44.265", "Al -1.616 4.601 44.265", "Al 3.158 1.845 44.265", "Al 1.567 4.601 44.265"]}, "notes_on_the_results": {"warnings": ["The clean cell has a built-in field, so its band edges are followed to the boundary, and in r²SCAN its offsets change by 0.11 eV for each Å by which that is placed differently."]}, "run_times": ["r²SCAN relaxation in our DFT code, 18 runs (144 atoms): 68 to 272 s each on 16 vCPUs (AMD EPYC).", "search of the dopant's sites with the learned potential PET-MAD (144 atoms): 225 s on 16 vCPUs (AMD EPYC).", "r²SCAN single point in our DFT code, 19 runs (4 to 144 atoms): 5 to 428 s each on 16 vCPUs (AMD EPYC, Intel Xeon).", "HSE06 single point in our DFT code, 8 runs (4 to 144 atoms): 8 to 205 s each on 16 vCPUs (AMD EPYC).", "HSE06 single point in our DFT code, 4 runs (144 atoms): 109 to 144 s each on 32 vCPUs (AMD EPYC).", "r²SCAN relaxation in our DFT code, 4 runs (576 atoms): 143 to 416 s each on 32 vCPUs (AMD EPYC).", "r²SCAN single point in our DFT code, 4 runs (576 atoms): 473 to 671 s each on 60 vCPUs (AMD EPYC, Intel Xeon).", "r²SCAN band edges of a bulk crystal in our DFT code, 4 runs (4 atoms): 4 to 8 s each on 16 vCPUs (AMD EPYC).", "HSE06 band edges of a bulk crystal in our DFT code, 2 runs (4 atoms): 8 to 10 s each on 16 vCPUs (AMD EPYC)."]}